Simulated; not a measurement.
{"formula": "KHF2", "space_group": "I4/mcm", "property": "the electronic and static permittivities, Born charges and optical vibrations at Γ", "method": {"name": "the dielectric response, starting from the crystal as relaxed in RPBE", "program": "our DFT code", "run_in": "RPBE", "as_run": ["Our DFT code calculated the response to a field and the vibrations at Γ by perturbation theory in RPBE, for the relaxed crystal."], "by_quantity": ["birefringence: RPBE, of the electrons alone, at long wavelengths; in size", "refractive index: RPBE, of the electrons alone, at long wavelengths"], "in_general": "Perturbation theory gives the electronic permittivity and, except in most magnets, the Born charges. Where it can't take the ground state's functional, another stands in. Harmonic vibrations give the ions' part. Against measurements, r²SCAN's electronic permittivity was typically 5% off (HSE06's 2%), at worst 31% high or 66% low, and the top frequency 3%. Across 120 crystals, r²SCAN's static permittivity was typically 4% off below 20, and 21% above. Our DFT code gives the electrons' response and force constants. A repeat uses VASP. Our own scripts take slopes where runs give only forces or Berry phases, impose symmetry and sum rules, find the modes, and apply Gonze and Lee's formulas."}, "notes": ["Our DFT code calculated the response to a field and the vibrations at Γ by perturbation theory in RPBE, for the relaxed crystal."], "structure": {"cell": {"a": 5.941, "c": 7.19}, "sites": [["K", "4a", 0, 0, 0.25], ["H", "4d", 0, 0.5, 0], ["F", "8h", 0.1374, 0.6374, 0]], "relaxed_in": "RPBE", "starting_structure": "a measured one from the Crystallography Open Database"}, "values": {"electronic_permittivity": 1.78, "static_permittivity": 9.0, "refractive_index": 1.336, "birefringence": 0.026, "lowest_optical_vibration_at_Γ_in_cm⁻¹": 86, "highest_vibration_at_Γ_without_the_longitudinal_shift_in_cm⁻¹": 1322, "highest_vibration_at_Γ_with_the_longitudinal_shift_in_cm⁻¹": 1620}, "notes_on_the_results": {"notes": ["Electronic permittivity ε∞, with the ions held: 1.81 in the plane of a and b and 1.74 along c, with a mean of 1.78. Well below the gap and above the vibrations, the mean gives a refractive index of 1.336, and the birefringence is 0.026, with the lower index for a field along c.", "Born charges in e, as means over directions: K +1.15, H +0.89 (principal values +0.29, +0.33 and +2.04), F −1.02 (principal values −1.52, −0.80 and −0.73).", "Static permittivity, with the ions free and the cell held: 9.95 in the plane of a and b and 7.16 along c, with a mean of 9.02. Of the 7.24 that the ions add to the mean, 4.70 comes from the vibration at 100 cm⁻¹ (kinetic energy 50% F and 49% K) and 1.79 from that at 102 cm⁻¹ (50% K and 49% F). The polar vibrations' mean frequency, weighted by what each adds and taken over inverse squares, is 106 cm⁻¹.", "Optical vibrations at Γ, without the longitudinal shift, in cm⁻¹: 86, 94 (×2), 100* (×2), 102*, 105, 106 (×2), 136, 142* (×2), 153, 611, 618, 1217* (×2), 1232*, 1270, 1322* (×2). Those marked * are infrared-active. The lowest one's kinetic energy is 97% F, and the highest one's 98% H. With the field that a long polar wave brings, the highest frequency in any direction is 1620 cm⁻¹."]}, "run_times": {"this_calculation": ["Our DFT code, RPBE DFPT Γ-point phonons, permittivity and Born charges with their ground state (8 atoms, 4×4×4 k-mesh): 29 s on 4 vCPUs (AMD EPYC)."]}}